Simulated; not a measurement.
{"formula": "FePt2Sn4", "space_group": "R-3m", "property": "Bader charges", "method": {"name": "r²SCAN, with Bader's analysis of the density", "program": "our DFT code", "known_error": "In our tests on over 100 crystals, our DFT code's and VASP's mean charges of an element differed by 0.01 e in the median, and by about 0.3 e at most, in perchlorates, where our DFT code's match a calculation with all the electrons."}, "notes": ["Sites are numbered by element in the order of the structure's list, and are given only where an element's atoms differ by 0.05 e or more.", "A Bader charge is not an oxidation state: in a salt it's usually smaller, and in an alloy it also counts how the atoms share the space.", "Our own script averages the atoms' charges, and gives any maximum of the density on a bond between two like atoms of a non-metal or metalloid to those atoms.", "Electrons between the atoms, as in an electride, count as an atom's unless the density has a maximum there.", "The values leave out spin–orbit coupling.", "The remaining notes are on the crystal's structure and ground state.", "r²SCAN puts the magnetic metals Cr, Fe and Co too low in energy beside many of their compounds, so one that has been made can seem unstable, most of all where that element is among its competing phases.", "r²SCAN can give a metal moments that are too large, or that the real one lacks, and can choose the wrong order."], "caution": "The crystal's structure or ground state is in some doubt; see the notes after the results.", "values": {"mean_charges_e": {"Fe": 0.32, "Pt": -1.29, "Sn": 0.57}, "charges_of_unlike_sites_e": {"Sn1": 0.71, "Sn2": 0.42}, "mean_basin_volumes_Å3": {"Fe": 13.8, "Pt": 24.0, "Sn": 21.2}}, "structure": {"cell": {"a": 4.325, "c": 27.168}, "sites": [["Fe", "3a", 0, 0, 0], ["Pt", "6c", 0, 0, 0.0949], ["Sn", "6c", 0, 0, 0.2011], ["Sn", "6c", 0, 0, 0.3791]], "relaxed_in": "r²SCAN", "starting_structure": "a calculated one from the Alexandria database"}, "ground_state": {"method": "r²SCAN", "program": "our DFT code", "energy_above_hull_meV_per_atom": 51, "magnetic_order": "antiferromagnetic"}, "notes_on_the_results": {"notes": ["The remaining notes are on the crystal's structure and ground state.", "In its magnetic order, a distortion strains the crystal by up to 0.3% and shifts atoms by up to 0.01 Å, which is averaged out in the structure that is given."]}, "run_times": {"this_property": ["Our DFT code, r²SCAN single point with Bader charges (14 atoms, 400 k-points, spin-polarised): 81 s on 16 vCPUs (Intel Xeon)."]}}